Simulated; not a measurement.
{"formula": "SrPdGa3", "space_group": "Cmcm", "property": "pair of antisites", "of": {"defect": "Ga and Pd on each other's sites", "charge": 0}, "method": {"name": "r²SCAN supercell, relaxed in a fixed cell", "program": "dft", "known_error": "It wasn't checked against measurement; in our tests larger cells changed it by up to 0.52 eV, and may change it by more where the two atoms aren't neighbours or leave their sites."}, "notes": ["Two nearby atoms of unlike elements, from among Ga, Pd and Sr, were exchanged in a supercell of 60 atoms that repeats every 10.5 Å, and all atoms were relaxed in the fixed cell.", "An element's sites are numbered in the order in which the structure lists them."], "values": {"energy_to_exchange_two_nearby_atoms_eV": 0.53}, "structure": {"cell": {"a": 6.431, "b": 10.451, "c": 5.991}, "sites": [["Sr", "4c", 0, 0.2351, 0.25], ["Pd", "4c", 0, 0.9011, 0.25], ["Ga", "4c", 0, 0.6599, 0.25], ["Ga", "8e", 0.2804, 0, 0]], "relaxed_in": "r²SCAN", "starting_structure": "a calculated one from the Materials Project"}, "ground_state": {"method": "r²SCAN", "program": "dft", "energy_above_hull_meV_per_atom": 0, "magnetic_order": "none"}, "notes_on_the_results": {"notes": ["The cheapest pair that stays exchanged is Ga1–Pd (2.52 Å), whose exchange takes 0.53 eV.", "The mean distance to the atoms that were nearest to each site goes from 2.63 to 2.53 Å with Pd on Ga1's site (5 Ga) and from 2.55 to 2.66 Å with Ga on Pd's site (1 Pd and 4 Ga, which end at 2.50 to 2.70 Å).", "A learned potential (PET-OMat) gave DFT its first guesses, and found no other low minimum by pushing the atoms around this pair, leaving aside any in which it goes back. Also relaxed: Ga2–Pd (2.56 Å), 0.11 eV higher; Ga2–Sr (5.45 Å), 3.63 eV higher; another Ga2–Sr (5.45 Å), 3.63 eV higher; Ga2–Sr (5.46 Å), 3.64 eV higher; Ga2–Sr (5.43 Å) from a pushed guess, 3.93 eV higher; Ga2–Sr (5.43 Å) from its first guess, 3.96 eV higher; Pd–Sr (5.81 Å), 4.07 eV higher. Part of that comparison is only on the relaxation's coarser k-points. Ga1–Sr (3.31 Å), Ga2–Sr (3.40 Å), Pd–Sr (3.49 Å), Pd–Sr (3.32 Å), Pd–Sr (3.65 Å) and Ga2–Sr (3.45 Å) don't count, since on relaxing one of the two atoms goes back to its own site. A further pair was relaxed only with that potential, which puts Ga1–Sr (3.19 Å) higher, though it can misrank them."]}, "run_times": {"this_property": ["The learned potential PET-OMat, relaxations of a supercell with an antisite pair, 2 runs (60 atoms): 47 s (9 defect positions) and 80 s (5 defect positions) on 16 vCPUs (AMD EPYC).", "r²SCAN relaxation in a fixed cell, 17 runs (60 atoms, 3×3×3 k-mesh): from 60 s (4 steps) to 4.8 min (11 steps) on 16 vCPUs, summing to 53 min.", "r²SCAN single point, 35 runs: from 13 s (10 atoms, 864 k-points) to 6.5 min (60 atoms, 144 k-points) on 16 vCPUs, summing to 96 min.", "r²SCAN single point (10 atoms, 162 k-points): 16 s on 4 vCPUs (AMD EPYC).", "Together these used 40 vCPU-hours.", "Its runs, timed or not, include those on the perfect crystal."]}}